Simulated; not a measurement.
{"formula": "Sc2FeGa8", "space_group": "P4/mmm", "property": "Bader charges", "method": {"name": "r²SCAN, with Bader's analysis of the density", "program": "our DFT code", "known_error": "In our tests on over 100 crystals, our DFT code's and VASP's mean charges of an element differed by 0.01 e in the median, and by about 0.3 e at most, in perchlorates, where our DFT code's match a calculation with all the electrons."}, "notes": ["Sites are numbered by element in the order of the structure's list, and are given only where an element's atoms differ by 0.05 e or more.", "A Bader charge is not an oxidation state: in a salt it's usually smaller, and in an alloy it also counts how the atoms share the space.", "Our own script averages the atoms' charges, and gives any maximum of the density on a bond between two like atoms of a non-metal or metalloid to those atoms.", "Electrons between the atoms, as in an electride, count as an atom's unless the density has a maximum there.", "The remaining notes are on the crystal's structure and ground state.", "r²SCAN puts the magnetic metals Cr, Fe and Co too low in energy beside many of their compounds, so one that has been made can seem unstable, most of all where that element is among its competing phases.", "r²SCAN can give a metal moments that are too large, or that the real one lacks, and can choose the wrong order."], "values": {"mean_charges_e": {"Sc": 1.41, "Fe": -0.27, "Ga": -0.32}, "charges_of_unlike_sites_e": {"Ga1": -0.47, "Ga2": -0.5, "Ga3": -0.15}, "mean_basin_volumes_Å3": {"Sc": 11.2, "Fe": 13.2, "Ga": 18.1}}, "structure": {"cell": {"a": 4.093, "c": 10.766}, "sites": [["Sc", "2g", 0, 0, 0.3111], ["Fe", "1a", 0, 0, 0], ["Ga", "2e", 0, 0.5, 0.5], ["Ga", "2h", 0.5, 0.5, 0.3085], ["Ga", "4i", 0, 0.5, 0.1232]], "relaxed_in": "r²SCAN", "starting_structure": "a calculated one, made by putting other elements into a structure from the Materials Project or the Crystallography Open Database and relaxing it with the learned potential PET-OMat"}, "ground_state": {"method": "r²SCAN", "program": "our DFT code", "energy_above_hull_meV_per_atom": 3, "magnetic_order": "antiferromagnetic"}, "run_times": {"this_property": ["Our DFT code, r²SCAN single point with Bader charges (22 atoms, 243 k-points, spin-polarised): 63 s on 16 vCPUs (AMD EPYC)."]}}